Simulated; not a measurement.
{"formula": "Ba2MgPoO6", "space_group": "Fm-3m", "property": "relaxed structure and formation energy", "method": {"name": "r²SCAN", "program": "our DFT code", "known_error": "On oxides and halides in our tests, it missed measured formation enthalpies by 0.07 eV per atom and volumes by 1% on average."}, "notes": ["A learned potential took the relaxation's first steps, and DFT finished it. No distortion of lower symmetry was looked for, except any that an order of spins or orbitals brings, so the crystal may be unstable against one.", "The values with spin–orbit coupling rest on a further run, with no atom moved. All the others leave it out. In our tests on six compounds, our DFT code and VASP differed by 0.01 eV per atom on average in the coupling's effect on the formation energy.", "The hull is built from a list of measured and predicted phases of these elements, in the same method. Most of those were relaxed by a learned potential and then loosely by DFT, which in a few left the potential's cell as it was.", "Without spin–orbit coupling, which lowers free atoms of Tl, Pb, Bi and Po, the cohesive energy is too high.", "The density takes Po's mass number as 209.", "Our list of phases has no other structure of this formula, so none was compared.", "Nearly all the compounds of Po from which the hull is built are copies of like elements' compounds, so a missing competing phase is likelier than usual.", "Polonium has no stable isotope, so this crystal is radioactive."], "caution": "Some of these results are doubtful; see the notes after them.", "values": {"formation_energy_eV_per_atom": -2.289, "energy_above_hull_meV_per_atom": 0, "cohesive_energy_eV_per_atom": 4.79, "band_gap_eV": 1.04, "gap_is_direct": true, "least_direct_gap_eV": 1.04, "density_g_per_cm3": 7.03, "volume_Å3_per_atom": 14.27, "magnetic_order": "none", "formation_energy_with_spin_orbit_eV_per_atom": -2.216, "band_gap_with_spin_orbit_eV": 1.07, "least_direct_gap_with_spin_orbit_eV": 1.07, "dimensions_of_bonding": 3, "is_polar": false, "nearest_neighbours_Å": {"Po–O": 2.04, "Mg–O": 2.11, "Ba–O": 2.93}, "neighbours": {"Ba": "12 O at 2.93 Å [BaO₁₂ cuboctahedron]", "Mg": "6 O at 2.11 Å [MgO₆ octahedron]", "Po": "6 O at 2.04 Å [PoO₆ octahedron]", "O": "1 Po at 2.04 Å, 1 Mg at 2.11 Å and 4 Ba at 2.93 Å"}, "shortest_distances_of_other_pairs_Å": {"Ba–Mg": 3.59, "Ba–Po": 3.59}, "lowest_mixture_of_other_formulas": [{"formula": "Ba3PoO6", "space_group": "P2_1/c", "share_of_atoms": 0.5, "formation_energy_eV_per_atom": -2.269, "structure_is_by_analogy": true}, {"formula": "BaPoO3", "space_group": "I4/mcm", "share_of_atoms": 0.25, "formation_energy_eV_per_atom": -1.952, "structure_is_by_analogy": true}, {"formula": "MgO", "space_group": "Fm-3m", "share_of_atoms": 0.2, "formation_energy_eV_per_atom": -2.973, "structure_is_from": "the Materials Project"}, {"formula": "O2", "space_group": "C2/m", "share_of_atoms": 0.05, "formation_energy_eV_per_atom": -0.028, "structure_is_from": "the Materials Project"}], "energy_above_that_mixture_meV_per_atom": -71}, "structure": {"cell": {"a": 8.296}, "sites": [["Ba", "8c", 0.25, 0.25, 0.25], ["Mg", "4a", 0, 0, 0], ["Po", "4b", 0.5, 0.5, 0.5], ["O", "24e", 0.2539, 0, 0]], "relaxed_in": "r²SCAN", "before_relaxation": {"source": "a guess, made by putting other elements into another crystal's structure, with its cell estimated from like compounds, by learned potentials and a fit to DFT's volumes", "space_group": "Fm-3m", "cell": {"a": 8.275}, "sites": [["Ba", "8c", 0.25, 0.25, 0.25], ["Mg", "4a", 0, 0, 0], ["Po", "4b", 0.5, 0.5, 0.5], ["O", "24e", 0.2524, 0, 0]]}}, "notes_on_the_results": {"notes": ["Through its 12 O, Ba shares faces with 6 Ba, 4 Mg and 4 Po, and corners with 12 Ba. Through its 6 O, Mg shares faces with 8 Ba, and corners with 6 Po. Through its 6 O, Po shares faces with 8 Ba, and corners with 6 Mg.", "The formation energy is relative to bcc Ba, hcp Mg, simple cubic Po and O₂ molecules.", "The relaxed crystal is itself among the listed phases, one built by analogy with a form of Ba₂MgTeO₆.", "No moments survive from a start with parallel spins.", "The band gap is direct, at Γ.", "Spin–orbit coupling narrows the gap in r²SCAN little, if at all. In our tests on such compounds of Pb, Bi or Po, that gap was typically 20 to 30% narrower than HSE06's, which may itself be too wide."]}, "run_times": {"relaxation_and_ground_state": ["The learned potential PET-MAD, first guess at the structure, which DFT may not use (10 atoms): 15 s on 4 vCPUs (Intel Xeon).", "Our DFT code, r²SCAN single point, 3 runs (10 atoms): from 4 s (4×4×4 k-mesh) to 20 s (4×4×4 k-mesh, spin-polarised) on 4 vCPUs (Intel Xeon), summing to 30 s.", "Our DFT code, r²SCAN relaxation (10 atoms, 5×5×5 k-mesh, 5 steps): 35 s on 4 vCPUs (Intel Xeon).", "Our DFT code, r²SCAN single point with band energies, 2 runs (10 atoms, 4×4×4 k-mesh): 3 s (bands at 2 k-points) and 7 s (bands at 32 k-points) on 4 vCPUs (Intel Xeon).", "Our DFT code, r²SCAN+SOC single point with band energies (10 atoms, 4×4×4 k-mesh, bands at 7 k-points): 46 s on 4 vCPUs (Intel Xeon).", "Together these used 9.1 vCPU-minutes."]}}